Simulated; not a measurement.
{"formula": "Ca5Sn2As6", "space_group": "Pbam", "property": "point defect", "of": {"defect": "O on As's site", "site": ["As", "4h", 0.0674, 0.3877, 0.5]}, "method": {"name": "HSE06 supercell at one k-point, with the atoms held where r²SCAN+rVV10 left them after a search in PBEsol, and corrected for its size", "program": "VASP 6.6.1, with our DFT code for the band gap and the permittivities, and pydefect 0.10.1 for the correction"}, "notes": ["Charges from +1 to −1 were calculated, in a supercell of 78 atoms whose images lie 11.8 Å apart. There, at one mean-value k-point, away from Γ, VASP relaxed 13 defect structures with PBEsol, and then, with r²SCAN+rVV10, the best at each charge that the defect held. A relaxation stops, often at its first step in the second functional, once it is predicted to gain under 4 meV more in the first or 8 meV in the second, and that gain is counted. One that runs out of steps may have up to 50 meV left. The size correction (after Kumagai and Oba) uses a static permittivity of 18 to 21 by axis. Of three sites it is on the one that is lowest at a charge of +1, by 0.63 and 1.09 eV in PBEsol. Its other charges were started only there, and on another site its levels may differ.", "Only the nearest neighbours are listed, so longer bonds may be left out.", "A shallow level's depth isn't the hybrid's own, since the model takes its mass and permittivity from the study in r²SCAN."], "caution": "The crystal's structure or ground state is in some doubt; see the notes after the results.", "structure": {"cell": {"a": 11.806, "b": 13.577, "c": 4.124}, "sites": [["Ca", "2a", 0, 0, 0], ["Ca", "4g", 0.1234, 0.2396, 0], ["Ca", "4g", 0.128, 0.5656, 0], ["Sn", "4h", 0.2141, 0.8927, 0.5], ["As", "4g", 0.1259, 0.7982, 0], ["As", "4h", 0.0674, 0.3877, 0.5], ["As", "4h", 0.1693, 0.0808, 0.5]], "relaxed_in": "r²SCAN+rVV10", "starting_structure": "a calculated one from the Materials Project"}, "values": {"host_band_gap_eV": 0.8, "stable_charges": [1, 0], "transition_levels": [{"charges": "+1/0", "above_valence_band_eV": 0.8, "below_conduction_band_eV": 0.0, "kind": "shallow donor"}]}, "ground_state": {"method": "r²SCAN+rVV10", "program": "our DFT code", "energy_above_hull_meV_per_atom": 0, "magnetic_order": "none"}, "notes_on_the_results": {"notes": ["VASP then ran HSE06 on two of the defect's structures and on the perfect cell, with the atoms held. Those are the states that were stable in r²SCAN or might become so, and the hybrid hasn't tested any other charge. The valence-band top is the perfect cell's highest level, moved by r²SCAN's step from its k-point to the true top, and the gap of 0.8 eV is HSE06's by our DFT code. These values leave out spin–orbit coupling, which hardly changes the ground state's gap.", "As the Fermi level rises through the gap, the defect's charge goes from +1 to 0. (+1/0) is shallow: no deeper state of its electron was found, and a hydrogen-like model with a calculated band mass of 0.19 free-electron masses binds it by under 0.01 eV. No negative state was found to be stable in the gap (though −1 misses by only 0.01 eV).", "Counting from the valence-band top, the study from r²SCAN+rVV10's energies, in the same gap, has (+1/−1) at 0.63 eV.", "At a charge of +1, it has 1 Sn at 2.04 Å and 2 Ca at 2.22 Å, where As had 1 Sn at 2.58 Å and 6 Ca at 2.96 to 3.26 Å (of which 4 Ca are now 4.00 to 4.14 Å away), and lies 1.1 Å off the site.", "The remaining notes are on the crystal's structure and ground state.", "At its size, the gap in r²SCAN+rVV10 is typically 20 to 40% too narrow, by our tests, and can be under half the real one."], "on_the_method": {"known_error": "Twenty donors' levels were 0.13 eV from measured ones on average, but the eight deeper than 0.1 eV were 0.3 off and the worst 1.2."}}, "run_times": {"this_property": ["Our DFT code, r²SCAN single point (26 atoms, 20 k-points): 49 s on 4 vCPUs (AMD EPYC).", "Our DFT code, r²SCAN single point (26 atoms, 72 k-points): 22 s on 16 vCPUs (AMD EPYC).", "Our DFT code, r²SCAN single point with band energies, 2 runs (26 atoms, 40 k-points): 20 s (bands at 21 k-points) and 45 s (bands at 75 k-points) on 16 vCPUs (AMD EPYC).", "Our DFT code, HSE06 single point with band energies (26 atoms, 24 k-points, bands at 7 k-points): 7.2 min on 32 vCPUs (AMD EPYC).", "Our DFT code, r²SCAN single point with band energies (26 atoms, 32 k-points, bands at 4 k-points): 47 s on 4 vCPUs (AMD EPYC).", "Our DFT code, r²SCAN DFPT Γ-point phonons, permittivity and Born charges with their ground state (26 atoms, 72 k-points, further k-points of its own for the field's response): 9.7 min on 16 vCPUs (AMD EPYC).", "pydefect, finite-size charge corrections, 14 runs: 2 to 3 s each on 4 vCPUs, summing to 30 s.", "Its runs, timed or not, include those on the perfect crystal, and the semilocal search for the defect's structures."]}}